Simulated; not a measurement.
{"formula": "Cs2TiO3", "space_group": "Cmcm", "property": "band gap", "method": {"name": "HSE06, without phonons or spin–orbit coupling, but for the values that name the coupling", "program": "dft"}, "notes": ["Coordinates of k are in the reciprocal axes of the conventional cell."], "caution": "The crystal's structure or ground state is in some doubt; see the notes after the results.", "values": {"band_gap_eV": 5.11, "gap_type": "indirect, but nearly direct", "valence_top_at": "zone-boundary point k = (1, 0, 0)", "conduction_bottom_at": "Γ", "least_direct_gap_eV": 5.14, "least_direct_gap_at": "zone-boundary point k = (1, 0, 0)", "band_gap_with_spin_orbit_eV": 5.1}, "structure": {"cell": {"a": 12.814, "b": 7.115, "c": 6.162}, "sites": [["Cs", "8g", 0.1553, 0.3011, 0.25], ["Ti", "4c", 0, 0.8464, 0.25], ["O", "4a", 0, 0, 0], ["O", "8g", 0.1146, 0.708, 0.25]], "relaxed_in": "r²SCAN", "starting_structure": "a calculated one from the Alexandria database"}, "ground_state": {"method": "r²SCAN", "program": "dft", "energy_above_hull_meV_per_atom": 13, "band_gap_eV": 3.98, "magnetic_order": "none"}, "notes_on_the_results": {"notes": ["The gap with spin–orbit coupling is HSE06's, less the 0.01 eV that the coupling takes from the gap in r²SCAN on this structure.", "The remaining notes are on the crystal's structure and ground state.", "The crystal lies 13 meV per atom above another structure of this formula, one built by analogy with a form of Rb₂TiO₃, in space group Cmce."], "on_the_method": {"known_error": "In our tests on 35 oxides of early transition metals to which it gave over 4 eV, HSE06's gap was always wider than the measured one, mostly an edge of absorption, by 1.0 eV on average."}}, "run_times": {"this_property": ["HSE06 single point with band energies (12 atoms, 3×3×3 k-mesh, bands at 5 k-points): 12 s on 16 vCPUs (Intel Xeon).", "r²SCAN+SOC single point with band energies (12 atoms, 36 k-points, with a search for the band edges over many further k-points): 13 s on 16 vCPUs (Intel Xeon).", "Together these used 6.7 vCPU-minutes.", "Of these, the runs added for a study of the band edges with spin–orbit coupling (methods run: r²SCAN+SOC) used 3.5 vCPU-minutes.", "A calculation may also rest on runs that weren't added for it."]}}